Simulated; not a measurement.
{"formula": "VFeGe", "space_group": "Ima2", "property": "orbital make-up of the electronic states", "method": {"name": "r²SCAN, with Löwdin's projections of the states", "program": "our DFT code", "known_error": "In our tests on 61 crystals, our DFT code and VASP agreed within 0.05 eV on a centre and 1 point on a share nine times in ten, but another choice of orbitals often changes a share by 10 to 60% of itself, and typically moves a centre by 0.1 eV, or by 0.3 for an early metal's d and 0.7 for a metal's p."}, "notes": ["Our DFT code projects the states on free atoms' orbitals, made orthogonal by Löwdin's method, and our own script averages over energy, so counts and shares are approximate.", "A shell's centre is the mean energy of the middle 80% of its filled states, over all its element's atoms, and its marks are the means around their 10% and 90% points. Its count includes its share of the bonds, so a formally empty shell has one too.", "Energies are from the Fermi level, and states are counted down to −12 eV, or −17 for V 3d, Ge 4s and Ge 4p. A shell may have gaps between its marks, so its centre is a mean and needn't be a level. Weight in a distant band can pull a mark far out, and the centre too.", "Densities of states are of both spins, and are converged to about 5%, except beside narrow peaks and in dips. Those at the Fermi level are averaged over about 0.1 eV, so beside a steep edge they take in its tail.", "The rest of the states lies in shells that aren't named, such as most elements' outer s, or in no orbital, as between the atoms. Most metals' empty p shells aren't projected on, so their neighbours' counts and shares take in part of that weight.", "The remaining notes are on the crystal's structure and ground state.", "r²SCAN puts the magnetic metals Cr, Fe and Co too low in energy beside many of their compounds, so one that has been made can seem unstable, most of all where that element is among its competing phases.", "r²SCAN can give a metal moments that are too large, or that the real one lacks, and can choose the wrong order."], "caution": "The crystal's structure or ground state is in some doubt; see the notes after the results.", "structure": {"cell": {"a": 6.897, "b": 10.829, "c": 6.377}, "sites": [["V", "4b", 0.25, 0.0064, 0], ["V", "4b", 0.25, 0.2279, 0.3475], ["V", "4b", 0.25, 0.6902, 0.8816], ["Fe", "4a", 0, 0, 0.3412], ["Fe", "8c", 0.06, 0.6277, 0.2077], ["Ge", "4b", 0.25, 0.05, 0.5997], ["Ge", "8c", 0.009, 0.6647, 0.5784]], "relaxed_in": "r²SCAN", "starting_structure": "a calculated one from the Alexandria database"}, "values": {"filled_shells": {"V 3d": {"electrons_per_atom": 4.0, "centre_eV": -2.01, "lower_mark_eV": -4.9, "upper_mark_eV": -0.4}, "Fe 3d": {"electrons_per_atom": 6.8, "centre_eV": -2.81, "lower_mark_eV": -4.7, "upper_mark_eV": -0.9}, "Ge 4s": {"electrons_per_atom": 1.4, "centre_eV": -9.92, "lower_mark_eV": -11.3, "upper_mark_eV": -6.2}, "Ge 4p": {"electrons_per_atom": 3.2, "centre_eV": -4.08, "lower_mark_eV": -6.3, "upper_mark_eV": -1.8}}, "states_at_the_fermi_level_per_eV_per_atom": 0.62, "mean_states_per_eV_per_atom_in_ranges_from_the_fermi_level": {"−1.5 to 0 eV": 0.75, "−0.3 to 0 eV": 0.54, "0 to 0.3 eV": 0.8, "0 to 1.5 eV": 1.1}, "shares_at_the_fermi_level_percent": {"V 3d": 55, "Fe 3d": 35, "Ge 4p": 5, "Ge 4s": 1, "the rest": 4}, "states_at_the_fermi_level_per_eV_per_atom_of_its_element": {"V 3d": 1.01, "Fe 3d": 0.66, "Ge 4s": 0.012, "Ge 4p": 0.098}}, "ground_state": {"method": "r²SCAN", "program": "our DFT code", "energy_above_hull_meV_per_atom": 56, "magnetic_order": "antiferromagnetic"}, "notes_on_the_results": {"notes": ["Within 1.5 eV of the Fermi level the density of states, per eV and atom and averaged over about 0.1 eV, is highest (1.58) at +1.40 eV. Within 1.5 eV of the Fermi level it is lowest (0.50) at −0.25 eV.", "The remaining notes are on the crystal's structure and ground state.", "Another structure of this formula, one built by analogy with a form of VNiGe, in space group Pnma, lies 5 meV per atom below the crystal."]}, "run_times": {"this_property": ["Our DFT code, r²SCAN single point with density of states (36 atoms, 120 k-points, 660-point k-mesh for the density of states, spin-polarised): 17 min on 16 vCPUs (Intel Xeon)."]}}